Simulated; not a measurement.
{"series": "Reduction of M(VI) with 1 × fluoride, at a net charge of −2, to M(V), with a proton for each electron", "what_changes": "the element M", "about": "These values are gathered from the members' own records, and the series may have further members that aren't given here. A pair of members is compared in the methods that have both. The methods disagree on it if two put it in opposite orders, each by more than any stated margin, and it's otherwise too close to tell if one is within that margin. Signs are counted likewise. A percentage is null where the mean size is within the margin. Agreement between methods doesn't show that they're right.", "quantities": [{"quantity": "standard potential against the hydrogen electrode, in V, with 12 outer waters", "methods_and_checks": ["Single points in def2-TZVPD and SMD water, with any CCSD(T) in a local approximation (DLPNO) and near its basis limit, on B3LYP-D4's structures and vibrations of the lowest forms that a learned potential proposed, at 25 °C. Any CCSD(T) has ωB97M-V's outer waters. All methods share their arrangements, which scatter by about 6 kJ/mol a solute, so small differences between members may be chance. Against 76 potentials that were measured, or follow from measured constants, ωB97M-V's values with 12 outer waters were 0.20 V off on average (34% of their mean size), with a mean error of +0.12. The other methods' average misses were: PBE0-D3(BJ) 0.19, r²SCAN-D4 0.31, CCSD(T) 0.08 (on 12). Between like-charged cases that differ only in the ion or the ligand, the 104 changes were off by 35% of their measured mean size, and 96% of the 83 of 0.2 V or more had the right sign. Within one oxidation state, the 46 changes were off by 14% of their measured mean size, and 100% of the 35 of 0.2 V or more had the right sign. The check of ωB97M-V, whose marks were 0.3 V, 50% and 85%, was passed."], "members": [{"member": "Mo", "note": "[MoO₃F(OH)(H₂O)]²⁻ + H⁺ + e⁻ ⇌ [MoOF(OH)₄]²⁻.", "ωB97M-V": 0.2, "PBE0-D3(BJ)": 0.03, "r²SCAN-D4": -0.31}, {"member": "W", "note": "[WO₃F(OH)]²⁻ + H₂O + H⁺ + e⁻ ⇌ [WOF(OH)₄]²⁻.", "ωB97M-V": -0.41, "PBE0-D3(BJ)": -0.64, "r²SCAN-D4": -0.83}], "agreement": {"margin": 0.05, "all methods": {"on_each_member's_sign": {"agree": 1, "disagree": 1}, "on_each_pair's_order": {"agree": 1, "disagree": 0}}, "PBE0-D3(BJ) against ωB97M-V": {"on_each_member's_sign": {"agree": 1, "disagree": 0, "too_close_to_tell": 1}, "on_each_pair's_order": {"agree": 1, "disagree": 0}, "mean_difference": -0.2, "mean_absolute_difference_as_percent_of_the_mean_size": 65.6, "mean_absolute_difference_in_changes_between_members_as_percent_of_their_mean_size": 9.8}, "r²SCAN-D4 against ωB97M-V": {"on_each_member's_sign": {"agree": 1, "disagree": 1}, "on_each_pair's_order": {"agree": 1, "disagree": 0}, "mean_difference": -0.465, "mean_absolute_difference_as_percent_of_the_mean_size": 152.5, "mean_absolute_difference_in_changes_between_members_as_percent_of_their_mean_size": 14.8}}}, {"quantity": "standard potential against the hydrogen electrode, in V, with no outer waters", "methods_and_checks": ["Single points in def2-TZVPD and SMD water, with any CCSD(T) in a local approximation (DLPNO) and near its basis limit, on B3LYP-D4's structures and vibrations of the lowest forms that a learned potential proposed, at 25 °C. Each species' form was chosen by ωB97M-V, allowing for outer waters, and so needn't be its lowest without them, or in another method. Against 76 potentials that were measured, or follow from measured constants, ωB97M-V's values with no outer waters were 0.47 V off on average (83% of their mean size), with a mean error of +0.43. The other methods' average misses were: PBE0-D3(BJ) 0.36, r²SCAN-D4 0.27, LC-ωPBE-D3(BJ) 0.44, CCSD(T) 0.29 (on 12). Between like-charged cases that differ only in the ion or the ligand, the 104 changes were off by 29% of their measured mean size, and 99% of the 83 of 0.2 V or more had the right sign. Within one oxidation state, the 46 changes were off by 18% of their measured mean size, and 100% of the 35 of 0.2 V or more had the right sign. The check of ωB97M-V, whose marks were 0.3 V, 50% and 85%, was missed."], "members": [{"member": "Mo", "note": "[MoO₃F(OH)]²⁻ + H₂O + H⁺ + e⁻ ⇌ [MoOF(OH)₄]²⁻.", "ωB97M-V": -0.15, "PBE0-D3(BJ)": -0.4, "r²SCAN-D4": -0.68, "LC-ωPBE-D3(BJ)": -0.11}, {"member": "W", "note": "[WO₃F(OH)]²⁻ + H₂O + H⁺ + e⁻ ⇌ [WOF(OH)₄]²⁻.", "ωB97M-V": -0.6, "PBE0-D3(BJ)": -0.81, "r²SCAN-D4": -1.03, "LC-ωPBE-D3(BJ)": -0.55}], "agreement": {"margin": 0.05, "all methods": {"on_each_member's_sign": {"agree": 2, "disagree": 0}, "on_each_pair's_order": {"agree": 1, "disagree": 0}}, "PBE0-D3(BJ) against ωB97M-V": {"on_each_member's_sign": {"agree": 2, "disagree": 0}, "on_each_pair's_order": {"agree": 1, "disagree": 0}, "mean_difference": -0.23, "mean_absolute_difference_as_percent_of_the_mean_size": 61.3, "mean_absolute_difference_in_changes_between_members_as_percent_of_their_mean_size": 8.9}, "r²SCAN-D4 against ωB97M-V": {"on_each_member's_sign": {"agree": 2, "disagree": 0}, "on_each_pair's_order": {"agree": 1, "disagree": 0}, "mean_difference": -0.48, "mean_absolute_difference_as_percent_of_the_mean_size": 128.0, "mean_absolute_difference_in_changes_between_members_as_percent_of_their_mean_size": 22.2}, "LC-ωPBE-D3(BJ) against ωB97M-V": {"on_each_member's_sign": {"agree": 2, "disagree": 0}, "on_each_pair's_order": {"agree": 1, "disagree": 0}, "mean_difference": 0.045, "mean_absolute_difference_as_percent_of_the_mean_size": 12.0, "mean_absolute_difference_in_changes_between_members_as_percent_of_their_mean_size": 2.2}}}]}